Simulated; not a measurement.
{"formula": "Hf2TaAl", "space_group": "P4/mmm", "property": "electric field gradients and quadrupole couplings", "method": {"name": "r²SCAN", "program": "dft", "known_error": "In our tests on 74 crystals, 83 quadrupole couplings of various elements lay typically 10% from the measured ones, and within 25% four times in five, though small ones can be far off."}, "notes": ["The gradients are for atoms at rest. Vzz is the tensor's principal value of largest size. A coupling is the size of eQVzz/h, for the isotope's tabulated quadrupole moment Q (Stone, IAEA, INDC(NDS)-0833, 2021).", "Spin–orbit coupling is left out, which can move the gradients at and beside Hf and Ta. In our tests it moved some heavy elements' by next to nothing, and Bi's in Bi₂Se₃ by over half."], "caution": "Some of these results are doubtful; see the notes after them.", "values": {"sites": {"Hf": {"Vzz_1e21_V_per_m2": 2.66, "asymmetry": 0.0, "isotope": "177Hf", "quadrupole_coupling_size_MHz": 216, "highest_NQR_line_MHz": 46.4}, "Ta": {"Vzz_1e21_V_per_m2": 20.8, "asymmetry": 0.0, "isotope": "181Ta", "quadrupole_coupling_size_MHz": 1597, "highest_NQR_line_MHz": 342}, "Al": {"Vzz_1e21_V_per_m2": -0.9, "asymmetry": 0.0, "Vzz_axis": "along c (towards a neighbouring Ta)", "isotope": "27Al", "quadrupole_coupling_size_MHz": 3.19, "highest_NQR_line_MHz": 0.958}}}, "structure": {"cell": {"a": 3.455, "c": 6.518}, "sites": [["Hf", "2g", 0, 0, 0.2474], ["Ta", "1c", 0.5, 0.5, 0], ["Al", "1d", 0.5, 0.5, 0.5]], "relaxed_in": "r²SCAN", "starting_structure": "a calculated one from the Alexandria database"}, "ground_state": {"method": "r²SCAN", "program": "dft", "energy_above_hull_meV_per_atom": 85, "magnetic_order": "none"}, "notes_on_the_results": {"notes": ["By Löwdin's projections, Al's p orbital along the axis of Vzz holds 0.88 electrons, and the two across it 0.82 each on average. These counts move charge from anions to cations, so they compare only between sites with like neighbours, and to about 0.03 electron. In our tests an imbalance of under 0.2 electron followed the gradient poorly.", "At Hf and Ta, a coarser mesh of k-points may change the gradient by up to a quarter, or by 0.04 × 10²¹ V/m² where it is small."]}, "run_times": {"this_property": ["r²SCAN single point with electric field gradients (4 atoms, 12,288 k-points): 21 s on 16 vCPUs (AMD EPYC).", "r²SCAN single point with electric field gradients (4 atoms, 5,202 k-points): 17 s on 4 vCPUs (AMD EPYC).", "r²SCAN single point (4 atoms, 2,700 k-points): 13 s on 4 vCPUs (AMD EPYC).", "Together these used 7.6 vCPU-minutes."]}}